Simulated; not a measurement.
{"formula": "Mg2Ni3Sn", "space_group": "R-3m", "property": "relaxed structure and formation energy", "method": {"name": "r²SCAN", "program": "dft", "known_error": "On alloys and other crystals with few anions or none in our tests, it missed measured formation enthalpies by 0.05 eV per atom and volumes by 1.5% on average. Its competing phases and elements may have used any of our builds. Put on one zero, their energies agreed within 0.13 meV per atom in nine of ten, but about one magnetic run in fifty ended in another state."}, "notes": ["A learned potential took the relaxation's first steps, and DFT finished it. No distortion of lower symmetry was looked for, except any that an order of spins or orbitals brings, so the crystal may be unstable against one.", "The values with spin–orbit coupling rest on a further run, with no atom moved. All the others leave it out.", "The hull is built from a list of measured and predicted phases of these elements, in the same method. Most of those were relaxed by a learned potential and then loosely by DFT, which in a few left the potential's cell as it was.", "In our tests the cohesive energies of 22 transition metals missed by 0.4 eV per atom on average, and a compound carries its elements' errors in proportion.", "The states at the Fermi level are averaged over about 0.1 eV.", "The formation energy is relative to hcp Mg, ferromagnetic fcc Ni and grey Sn.", "r²SCAN puts grey tin, the reference for Sn, about 0.1 eV per atom too far below white tin, the metal (against the real difference in Mehl et al., arXiv:2010.07168). So a metal's formation energy can be about 0.1 eV too high for each Sn atom, as our fit to measured intermetallics also finds, with a wide scatter. That changes its energy above the hull only where elemental Sn is a competing phase."], "structure": {"cell": {"a": 5.086, "c": 12.048}, "sites": [["Mg", "6c", 0, 0, 0.3799], ["Ni", "9d", 0.5, 0, 0.5], ["Sn", "3a", 0, 0, 0]], "relaxed_in": "r²SCAN", "before_relaxation": {"source": "a calculated one from the Alexandria database", "space_group": "R-3m", "cell": {"a": 5.125, "c": 12.219}, "sites": [["Mg", "6c", 0, 0, 0.3799], ["Ni", "9d", 0.5, 0, 0.5], ["Sn", "3a", 0, 0, 0]]}}, "values": {"formation_energy_eV_per_atom": -0.196, "energy_above_hull_meV_per_atom": 33, "cohesive_energy_eV_per_atom": 3.64, "band_gap_eV": 0.0, "states_at_fermi_level_per_eV_per_atom": 0.44, "unenhanced_sommerfeld_coefficient_mJ_per_K2_per_mol_of_atoms": 1.03, "density_g_per_cm3": 6.34, "volume_Å3_per_atom": 15.0, "magnetic_order": "none", "formation_energy_with_spin_orbit_eV_per_atom": -0.196, "band_gap_with_spin_orbit_eV": 0.0, "states_at_fermi_level_with_spin_orbit_per_eV_per_atom": 0.44, "dimensions_of_bonding": 3, "is_polar": false, "nearest_neighbours_Å": {"Ni–Sn": 2.49, "Mg–Mg": 2.89}, "neighbours": {"Mg": "4 Mg (1 at 2.89 and 3 at 3.14 Å), 9 Ni (6 at 2.93 and 3 at 2.96 Å) and 3 Sn at 2.99 Å", "Ni": "2 Sn at 2.49 Å, 4 Ni at 2.54 Å and 6 Mg (4 at 2.93 and 2 at 2.96 Å)", "Sn": "6 Ni at 2.49 Å and 6 Mg at 2.99 Å [icosahedron]"}, "lowest_mixture_of_other_formulas": [{"formula": "Mg2Ni3Sn2", "space_group": "R3m", "share_of_atoms": 0.5, "formation_energy_eV_per_atom": -0.277, "structure_is_from": "OQMD"}, {"formula": "MgNi2", "space_group": "P6_3/mmc", "share_of_atoms": 0.357, "formation_energy_eV_per_atom": -0.167, "structure_is_from": "the Materials Project"}, {"formula": "Mg3Ni2Sn", "space_group": "Fd-3m", "share_of_atoms": 0.143, "formation_energy_eV_per_atom": -0.219, "structure_is_by_analogy": true}], "energy_above_that_mixture_meV_per_atom": 33}, "notes_on_the_results": {"notes": ["Another structure of this formula, one from OQMD in space group P6_3/mmc, lies 26 meV per atom below the crystal. That structure has a formation energy of −0.222 eV per atom and 14.9 Å³ per atom, and is listed with 12 atoms in its primitive cell. On its own mesh of k-points, that structure's gap is zero in r²SCAN.", "The relaxed crystal is itself among the listed phases, one built by analogy with a form of Mg₂Ni₃Si.", "No lower state came from starting with parallel spins."]}, "run_times": {"relaxation_and_ground_state": ["The learned potential PET-OMat, first guess at the structure, which DFT may not use (6 atoms): 10 s on 4 vCPUs (Intel Xeon).", "r²SCAN single point, 5 runs (6 atoms): from 7 s (98 k-points, spin-polarised) to 13 s (7×7×7 k-mesh, spin-polarised, light settings) on 4 vCPUs (Intel Xeon), summing to 48 s.", "r²SCAN relaxation (6 atoms, 432 k-points, 5 steps): 12 s on 4 vCPUs (Intel Xeon).", "r²SCAN single point with band energies (6 atoms, 8×8×8 k-mesh, bands at 247 k-points): 14 s on 4 vCPUs (Intel Xeon).", "r²SCAN single point with density of states (6 atoms, 6×6×6 k-mesh, 12×12×12 k-mesh for the density of states): 12 s on 4 vCPUs (Intel Xeon).", "r²SCAN+SOC single point with density of states (6 atoms, 6×6×6 k-mesh, 12×12×12 k-mesh for the density of states): 22 s on 16 vCPUs (Intel Xeon).", "Together these used 12 vCPU-minutes."]}}